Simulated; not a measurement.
{"formula": "ZrRhSi", "space_group": "P2_1/m", "property": "Bader charges", "method": {"name": "r²SCAN, with Bader's analysis of the density", "program": "our DFT code", "known_error": "In our tests on over 100 crystals, our DFT code's and VASP's mean charges of an element differed by 0.01 e in the median, and by about 0.3 e at most, in perchlorates, where our DFT code's match a calculation with all the electrons."}, "notes": ["Sites are numbered by element in the order of the structure's list, and are given only where an element's atoms differ by 0.05 e or more.", "A Bader charge is not an oxidation state: in a salt it's usually smaller, and in an alloy it also counts how the atoms share the space.", "Our own script averages the atoms' charges, and gives any maximum of the density on a bond between two like atoms of a non-metal or metalloid to those atoms.", "Electrons between the atoms, as in an electride, count as an atom's unless the density has a maximum there."], "caution": "The crystal's structure or ground state is in some doubt; see the notes after the results.", "structure": {"cell": {"a": 6.632, "b": 3.807, "c": 11.39, "beta": 90.48}, "sites": [["Zr", "2e", 0.0154, 0.25, 0.2059], ["Zr", "2e", 0.5239, 0.25, 0.1202], ["Zr", "2e", 0.6548, 0.25, 0.4231], ["Rh", "2e", 0.0136, 0.25, 0.5936], ["Rh", "2e", 0.1475, 0.25, 0.9562], ["Rh", "2e", 0.6462, 0.25, 0.7059], ["Si", "2e", 0.2261, 0.25, 0.4144], ["Si", "2e", 0.277, 0.25, 0.7493], ["Si", "2e", 0.771, 0.25, 0.9217]], "relaxed_in": "r²SCAN", "starting_structure": "a calculated one from the Alexandria database"}, "values": {"mean_charges_e": {"Zr": 1.62, "Rh": -1.11, "Si": -0.51}, "charges_of_unlike_sites_e": {"Zr1": 1.67, "Zr2": 1.6, "Zr3": 1.58, "Rh1": -1.01, "Rh2": -1.21, "Rh3": -1.1, "Si1": -0.27, "Si2": -0.79, "Si3": -0.48}, "mean_basin_volumes_Å3": {"Zr": 13.5, "Rh": 18.7, "Si": 15.7}}, "ground_state": {"method": "r²SCAN", "program": "our DFT code", "energy_above_hull_meV_per_atom": 16, "magnetic_order": "none"}, "notes_on_the_results": {"notes": ["The remaining notes are on the crystal's structure and ground state.", "The crystal lies 16 meV per atom above another structure of this formula, one built by analogy with a form of ZrIrSi, in space group Pnma."]}, "run_times": {"this_property": ["Our DFT code, r²SCAN single point with Bader charges (18 atoms, 324 k-points): 30 s on 16 vCPUs (Intel Xeon)."]}}